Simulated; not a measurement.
{"material": "amorphous Sn₃₈Zn₃₆Ga₂₆ oxide", "nominal_atomic_percent": {"Ga": 10.36, "O": 60.16, "Sn": 15.14, "Zn": 14.34}, "how_its_cells_were_made": "The learned potential PET-MAD-S 1.6 cooled 6 melts of about 98 atoms (starting temperature 3200 to 3600 K) at 71 to 79 K/ps, with its pressure corrected to DFT's, to 45% of their starting temperature, and then to 300 K in a few ps. VASP, in r²SCAN+rVV10 without spin, then relaxed each glass's atoms and volume at 0 K. Springs kept the hot anions from pairing. So fast a quench leaves more disorder than a real glass has, and the composition may really crystallise or unmix.", "cell": "Number 4 of 6. One cell's values scatter about the glass's.", "atoms_in_the_cell": {"Ga": 10, "O": 59, "Sn": 15, "Zn": 14}, "structure": {"method": "A learned potential's quench, last relaxed in r²SCAN+rVV10 by our DFT code.", "cubic_cell_side_angstrom": 10.56, "positions_angstrom": {"Ga": [[1.91, 3.45, 10.47], [2.54, 2.77, 2.57], [8.25, 0.23, 1.54], [3.01, 4.36, 5.75], [6.16, 10.14, 3.78], [4.35, 8.79, 7.52], [9.67, 5.29, 0.29], [8.57, 10.21, 6.08], [9.73, 5.44, 3.62], [8.57, 6.44, 7.87]], "O": [[1.82, 3.2, 6.55], [2.23, 7.49, 7.39], [1.81, 8.49, 4.57], [8.86, 3.81, 3.7], [4.12, 8.73, 5.72], [4.12, 4.89, 7.19], [5.73, 4.17, 2.52], [4.2, 1.8, 2.26], [5.57, 9.53, 10.35], [7.19, 9.39, 5.07], [4.46, 7.45, 8.76], [3.45, 3.32, 4.27], [6.39, 0.08, 2.01], [0.78, 9.84, 9.92], [6.24, 3.62, 5.46], [2.65, 4.23, 1.42], [0.88, 2.94, 3.45], [0.71, 1.6, 8.29], [1.67, 1.87, 1.06], [10.56, 3.62, 0.08], [10.32, 5.85, 5.24], [9.84, 0.69, 4.93], [10.19, 7.3, 7.7], [3.15, 2.41, 9.47], [4.46, 2.08, 7.24], [5.69, 6.72, 1.13], [4.9, 0.74, 4.76], [0.62, 8.65, 2.03], [2.45, 5.97, 5.13], [5.41, 6.37, 4.47], [8.56, 9.33, 2.75], [5.94, 9.74, 7.6], [7.34, 7.33, 8.97], [9.79, 8.66, 5.28], [6.55, 4.28, 8.69], [10.12, 0.58, 2.04], [8.45, 10.12, 10.39], [9.8, 3.14, 6.25], [1.57, 4.57, 8.87], [3.29, 9.96, 0.8], [1.98, 7.21, 10.19], [0.03, 5.61, 2.01], [9.21, 4.94, 8.8], [7.93, 4.68, 0.67], [7.62, 1.25, 6.44], [1.77, 0.25, 3.3], [9.54, 7.1, 0.06], [2.07, 0.68, 5.89], [5.8, 2.11, 10.09], [8.79, 9.75, 7.84], [7.12, 1.81, 3.72], [3.28, 6.91, 2.31], [4.21, 5.04, 9.89], [8.89, 2.19, 8.81], [4.55, 9.1, 3.27], [8.26, 2.09, 1.1], [7.6, 6.28, 6.35], [3.23, 10.11, 8.25], [8.27, 6.62, 3.23]], "Sn": [[8.06, 2.78, 5.26], [2.62, 1.37, 7.75], [7.18, 9.3, 9.09], [10.42, 3.45, 8.23], [5.29, 2.67, 3.85], [0.79, 7.33, 6.01], [4.95, 0.67, 0.71], [1.33, 10.45, 1.22], [7.65, 3.13, 9.97], [3.17, 10.15, 4.57], [3.67, 7.28, 4.24], [0.71, 2.11, 5.23], [10.42, 9.69, 3.64], [4.76, 3.44, 8.71], [2.9, 6.13, 8.69]], "Zn": [[5.91, 5.44, 6.15], [0.17, 8.0, 9.42], [9.81, 0.38, 9.06], [6.46, 6.04, 2.82], [5.94, 6.29, 9.78], [7.97, 7.57, 4.94], [5.79, 0.83, 6.64], [1.48, 6.85, 1.6], [9.02, 7.79, 1.71], [2.69, 8.99, 9.68], [10.27, 2.54, 1.78], [4.61, 8.32, 1.36], [4.27, 5.27, 1.42], [7.57, 3.5, 2.27]]}}, "density": {"method": "The volume that VASP's r²SCAN+rVV10 gave after the learned potential's quench.", "known_error": "It was 4% from the measured density (root mean square) in 45 oxide glasses and dense films.", "g_per_cm3": 6.12}, "thermal_conductivity": {"method": "Calculated by the harmonic theory of Allen and Feldman, in r²SCAN+rVV10 without spin, by our plane-wave PAW DFT code. That relaxed the cell's atoms again at its volume, to 0.003 eV/Å, and found its force constants by perturbation theory, at 500 eV and Γ. They were interpolated to 4×4×4 wavevectors, with the long-ranged forces of the Born charges. A mode's diffusivity sums its couplings to the others by the heat flux, and we gave that sum's delta function a Gaussian's standard deviation of 1.1 meV, which is four spacings of the lower half of the modes. The modes have Bose–Einstein statistics, and the structure is frozen at every temperature. Anharmonicity, the long free paths of sound waves, any electrons' heat and a film's interfaces are left out.", "known_error": "It usually reads low, and it failed its check on films. For about 55 bulk oxide glasses at room temperature, it gave a median 0.8 of the measured value, and 0.65 to 1.1 for eight in ten. About a quarter of those were measured as diffusivities, which we multiplied by our own heat capacities. For 19 oxide and nitride films the median was 0.8 too, but that range was 0.5 to 1.6, and it predicted the changes between one laboratory's films no better than assuming none. In–Zn and In–Ga–Zn oxides read 0.45 to 0.75, and no oxide of Hf or Zr could be checked. Other temperatures are nearly unchecked, and the cold values can be much lower still, as Si₃N₄'s was at 100 K.", "at_300_k_w_per_m_k": 0.842, "along_x_y_and_z_at_300_k_w_per_m_k": [0.95, 0.791, 0.787], "by_temperature_w_per_m_k": {"100 K": 0.473, "150 K": 0.623, "200 K": 0.724, "250 K": 0.794, "300 K": 0.842, "400 K": 0.902, "500 K": 0.935, "600 K": 0.954}}, "dielectric_response": {"method": "Perturbation theory in r²SCAN+rVV10 by our DFT code, on a shifted 2×2×2 mesh, with the ions' part from the harmonic modes at Γ. One soft mode can dominate that part in a cell.", "known_error": "These weren't themselves checked against measurements. In 356 oxide cells both constants were a median 2% above those of a method in VASP, whose static constant erred by about 25% against measured oxides. That one was 1.6 to 1.8 times too high for five of nine films with much La or Zr, and only 0.4 to 0.6 of the four highest measured constants, those of Nb₂O₅, SrTa₂O₆, LaLuO₃ and a bismuth borate.", "electronic_dielectric_constant": 4.16, "static_dielectric_constant": 14.2, "mean_born_charges_e": {"Ga": 3.04, "O": -2.06, "Sn": 3.99, "Zn": 2.22}}, "run_times": ["r²SCAN+rVV10 relaxation, perturbation theory with a field and Allen–Feldman sums in our DFT code (98 atoms): 645 s on 16 vCPUs (AMD EPYC)."]}